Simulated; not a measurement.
{"formula": "Mg2Pd2Zn3", "space_group": "C2/m", "property": "orbital make-up of the electronic states", "method": {"name": "r²SCAN, with Löwdin's projections of the states", "program": "our DFT code", "known_error": "In our tests on 61 crystals, our DFT code and VASP agreed within 0.05 eV on a centre and 1 point on a share nine times in ten, but another choice of orbitals often changes a share by 10 to 60% of itself, and typically moves a centre by 0.1 eV, or by 0.3 for an early metal's d and 0.7 for a metal's p."}, "notes": ["Our DFT code projects the states on free atoms' orbitals, made orthogonal by Löwdin's method, and our own script averages over energy, so counts and shares are approximate.", "A shell's centre is the mean energy of the middle 80% of its filled states, over all its element's atoms, and its marks are the means around their 10% and 90% points. Its count includes its share of the bonds, so a formally empty shell has one too.", "In our tests against measurement (in arXiv:1505.05245 and arXiv:2007.11150), r²SCAN put the d states of Zn and Cd 1.6 to 3.2 eV too high.", "Energies are from the Fermi level, and states are counted down to −12 eV, or −17 for Zn 3d. A shell may have gaps between its marks, so its centre is a mean and needn't be a level. Weight in a distant band can pull a mark far out, and the centre too.", "Densities of states are of both spins, and are converged to about 5%, except beside narrow peaks and in dips. Those at the Fermi level are averaged over about 0.1 eV, so beside a steep edge they take in its tail."], "caution": "Some of these results are doubtful; see the notes after them.", "structure": {"cell": {"a": 9.016, "b": 4.156, "c": 6.457, "beta": 110.26}, "sites": [["Mg", "4i", 0.359, 0, 0.2308], ["Pd", "4i", 0.3516, 0, 0.8001], ["Zn", "2a", 0, 0, 0], ["Zn", "4i", 0.1207, 0, 0.4349]], "relaxed_in": "r²SCAN", "starting_structure": "a calculated one from the Alexandria database"}, "values": {"filled_shells": {"Pd 4d": {"electrons_per_atom": 9.7, "centre_eV": -3.38, "lower_mark_eV": -4.9, "upper_mark_eV": -2.3}, "Zn 3d": {"electrons_per_atom": 10.0, "centre_eV": -7.47, "lower_mark_eV": -7.8, "upper_mark_eV": -7.0}}, "states_at_the_fermi_level_per_eV_per_atom": 0.35, "mean_states_per_eV_per_atom_in_ranges_from_the_fermi_level": {"−1.5 to 0 eV": 0.34, "−0.3 to 0 eV": 0.35, "0 to 0.3 eV": 0.32, "0 to 1.5 eV": 0.29}, "shares_at_the_fermi_level_percent": {"Pd 4d": 11, "Zn 3d": 1, "the rest": 88}, "states_at_the_fermi_level_per_eV_per_atom_of_its_element": {"Pd 4d": 0.14, "Zn 3d": 0.008}}, "ground_state": {"method": "r²SCAN", "program": "our DFT code", "energy_above_hull_meV_per_atom": 60, "magnetic_order": "none"}, "notes_on_the_results": {"notes": ["Within 1.5 eV of the Fermi level the density of states, per eV and atom and averaged over about 0.1 eV, is highest (0.38) at −1.35 eV. Within 1.5 eV of the Fermi level it is lowest (0.26) at +0.95 eV.", "The rest of the states lies in shells that aren't named, such as most elements' outer s, or in no orbital, as between the atoms. At the Fermi level it is so large that the named shells are a poor description. Most metals' empty p shells aren't projected on, so their neighbours' counts and shares take in part of that weight."]}, "run_times": {"this_property": ["Our DFT code, r²SCAN single point with density of states (7 atoms, 600 k-points, 3,564-point k-mesh for the density of states): 37 s on 16 vCPUs (AMD EPYC)."]}}